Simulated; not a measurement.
{"formula": "NbPt9Al2", "space_group": "P4/mmm", "property": "plasma frequency and Fermi velocity", "method": {"name": "r²SCAN", "program": "The DFT code and BoltzTraP2 26.3.1", "known_error": "In our tests on 28 metals, its plasma frequencies missed the measured ones by 13% in the median and were mostly too high, most of all in the magnets Fe and FeSn, at 1.7 and 2.6 times the measured."}, "notes": ["BoltzTraP2 interpolated the bands from 126 irreducible k-points. The sums over the Fermi surface are at 300 K, without spin–orbit coupling. The plasma frequency is Drude's, unscreened. All electrons are taken to have one mean free path λ, which isn't calculated. Correlations that make electrons heavier are left out."], "structure": {"cell": {"a": 3.927, "c": 11.72}, "sites": [["Nb", "1a", 0, 0, 0], ["Pt", "1c", 0.5, 0.5, 0], ["Pt", "2e", 0, 0.5, 0.5], ["Pt", "2h", 0.5, 0.5, 0.3339], ["Pt", "4i", 0, 0.5, 0.167], ["Al", "2g", 0, 0, 0.3418]], "relaxed_in": "r²SCAN", "starting_structure": "a calculated one from the Alexandria database"}, "values": {"plasma_frequency_eV": 2.73, "rms_fermi_velocity_1e5_m_per_s": 3.26, "resistivity_times_mean_free_path_1e-16_ohm_m2": 23.6, "lowest_plasma_frequency_eV": 2.71, "highest_plasma_frequency_eV": 2.76, "resistivity_times_mean_free_path_along_best_axis_1e-16_ohm_m2": 23.3, "resistivity_times_mean_free_path_along_worst_axis_1e-16_ohm_m2": 24.2}, "ground_state": {"method": "r²SCAN", "program": "dft", "energy_above_hull_meV_per_atom": 0, "magnetic_order": "none"}, "notes_on_the_results": {"notes": ["The plasma frequency is 2.71 eV in the ab plane and 2.76 along c, with a root mean square of 2.73. On their own k-mesh, these sums have 0.40 states per eV and atom at the Fermi level.", "The resistivity times λ is 23.3 × 10⁻¹⁶ Ω m² in the ab plane and 24.2 along c, with a harmonic mean of 23.6."]}, "run_times": {"this_property": ["r²SCAN single point with band energies (12 atoms, 256 k-points, bands at 56 k-points): 20 s on 4 vCPUs (AMD EPYC).", "r²SCAN single point with band energies, 2 runs (12 atoms, 256 k-points): 11 s (bands at 126 k-points) and 22 s (bands at 320 k-points) on 16 vCPUs (AMD EPYC).", "BoltzTraP2, band interpolation and Boltzmann transport, 2 runs (12 atoms, 9 bands): 4 s (56 irreducible k-points) and 4 s (126 irreducible k-points) on 4 vCPUs (AMD EPYC).", "Together these used 11 vCPU-minutes."]}}